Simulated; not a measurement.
{"formula": "Rb2CuCr4O14·2H2O", "space_group": "P-1", "property": "magnetic ordering temperature, exchange couplings and magnons", "method": {"name": "r²SCAN+U (U = 3 eV on Cu and 1 eV on Cr) fit to collinear orders' energies, with a classical Monte Carlo", "program": "The DFT code and UppASD 6.0.2", "known_error": "Our tests had too few crystals with such spins to give its error."}, "notes": ["These values belong to the calculated collinear order, which may well not be the real one, and another order would have others.", "The couplings are from the energies of collinear orders, with the relaxed crystal held. 14 runs were made, in cells of up to 54 atoms. The k-meshes have 18 points.", "Without a U, this fit gave KCuF₃ five times its measured temperature, so with spins on Cu its temperatures may be far too high.", "The model leaves out anisotropy, which can hold a collinear order against a small gain.", "The Curie–Weiss temperature is much rougher than an ordering temperature, and can have the wrong sign where couplings compete.", "A coupling's neighbours are the number of such pairs that an atom of its first site has, on average.", "With the same couplings, quantum spins S would have mean-field and Curie–Weiss temperatures (S + 1)/S times as large as these classical ones.", "With a U the couplings and magnons may still be too strong. Classical spins order too low, which can hide that in the temperature.", "The remaining notes are on the crystal's structure and ground state.", "In our tests on ten oxides and oxychlorides of divalent Cu, the gap in r²SCAN with a U missed measured ones by 0.4 eV on average, and was from 1.0 too narrow to 0.4 too wide.", "r²SCAN+U can choose the wrong magnetic order, or give one to a crystal that really has none."], "caution": "Some of these results are doubtful; see the notes after them.", "structure": {"cell": {"a": 7.734, "b": 7.742, "c": 7.477, "alpha": 92.31, "beta": 89.76, "gamma": 121.58}, "sites": [["Rb", "2i", 0.2102, 0.72, 0.6767], ["Cu", "1a", 0, 0, 0], ["Cr", "2i", 0.3138, 0.5671, 0.1615], ["Cr", "2i", 0.2722, 0.2254, 0.6251], ["O", "2i", 0.151, 0.3428, 0.0823], ["O", "2i", 0.1315, 0.2982, 0.5465], ["O", "2i", 0.2059, 0.6416, 0.3001], ["O", "2i", 0.2227, 1.0005, 0.1188], ["O", "2i", 0.1562, 0.0596, 0.7801], ["O", "2i", 0.4136, 0.7252, 1.0035], ["O", "2i", 0.3381, 0.1207, 0.471], ["O", "2i", 0.5121, 0.5627, 0.2773], ["H", "2i", 0.2371, 0.0286, 0.2486], ["H", "2i", 0.3542, 0.1011, 0.0689]], "relaxed_in": "r²SCAN+U (U = 3 eV on Cu and 1 eV on Cr)", "starting_structure": "a measured one from the Crystallography Open Database"}, "values": {"curie_temperature_K": null, "mean_field_temperature_K": null, "curie_weiss_temperature_K": -0.38, "model_keeps_the_order": false, "magnon_bandwidth_meV": null, "mean_spins_with_what_they_induce_μB": {"Cu": 1.0}, "chief_couplings": [{"pair": "Cu–Cu", "distance_Å": 7.48, "neighbours": 2, "J_meV": -0.05}, {"pair": "Cu–Cu", "distance_Å": 7.55, "neighbours": 2, "J_meV": 0.01}]}, "ground_state": {"method": "r²SCAN+U", "program": "dft", "energy_above_hull_meV_per_atom": 6, "magnetic_order": "ferromagnetic", "kind_of_order_is_decided_in_this_method": false}, "notes_on_the_results": {"notes": ["They are fitted to E = −Σ J e·e over pairs of unit vectors, so a positive J favours parallel spins. There are 4 couplings, out to 7.7 Å, which take in those of longer bonds. Of the couplings, 2 are too small to tell from none, and taken as none. The fit misses the energies by 0.00 meV per spin, where those energies span 0.12 meV per spin. One of the orders lies 0.11 meV per spin below the calculated order.", "All of one atom's couplings add up to: Cu −0.10 meV.", "Cooled in UppASD, the model ends in a spiral or canted state, 0.11 meV per spin below this order. In that state the Cu–Cu pairs at 7.48 Å that are parallel in this order have a mean cosine of −1.00.", "In a classical Monte Carlo (UppASD) the cooled state orders at 0.13 K, against 0.47 K in mean field. Since that state isn't the collinear order that was calculated, neither of its temperatures is given as a value. In one direction its order has next to no stiffness, since its layers or chains are hardly coupled or since couplings cancel, and a lone layer or chain of such spins never quite orders. So the Monte Carlo's figure is only an estimate: the temperature at which the order spreads across the finite sample that was simulated, or across one of its layers. Whether and where the real crystal orders would depend on its anisotropy and on quantum fluctuations, which are left out.", "The remaining notes are on the crystal's structure and ground state.", "The crystal's relaxation moved far from the starting structure.", "Its cell's a ends 6% longer than in the measured structure from which it began, which is beyond the usual error.", "The magnetic order is undecided, since the lowest states are too close to rank with confidence. The spins lie 7.5 Å or more apart and hardly couple, so they would be paramagnetic at all but the lowest temperatures."]}, "run_times": {"this_property": ["r²SCAN+U single point, 14 runs (54 atoms, 18 k-points, spin-polarised): 25 to 39 s each on 16 vCPUs (AMD EPYC), summing to 8.0 min.", "UppASD, classical Heisenberg Monte Carlo temperature scan with the model's ground state (1 spin and 2 couplings per cell, supercells of some thousands of spins): 20 s on 16 vCPUs (Intel Xeon).", "Together these used 2.2 vCPU-hours."]}}